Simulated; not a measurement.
{"formula": "BaLa5Ag6", "space_group": "Cmmm", "property": "optical response and colour of a metal", "method": {"name": "r²SCAN", "program": "dft", "known_error": "In our tests on 21 metals, its reflectance near 633 nm missed the measured one by 4 percentage points in the median, but by 19 to 28 in copper, TiN and AuAl₂, and in an earlier test by 38 in VN."}, "notes": ["The spectrum is that of independent particles, without local fields or spin–orbit coupling. The free electrons' damping isn't calculated, but taken as 0.1 eV. The transitions between bands are smeared by 0.1 eV, and their lifetimes, which would smooth peaks and dips, are left out.", "A reflectance is a flat surface's at normal incidence, and the colour is that of its mirror reflection in daylight. They and ε are means over polarisations. The film is free-standing and has that mean ε, and the sunlight is AM1.5G. The sphere is far smaller than the wavelength, and a value for a range is a mean over photon energy. The dip is the lowest clear local minimum from 390 to 750 nm, and its place is only rough.", "r²SCAN puts the filled d bands of Ag too high, so any transitions from them begin too low, in a true metal by some tenths of an eV. r²SCAN misplaces the f levels of La, so the transitions from or to them are unreliable.", "The lowest plasmon is taken as the first energy at which ε₁ rises through zero with an ε₂ under 2, or under 5 if that zero is sharp. The strongest peak of energy loss can lie far higher. Over 8 eV ε₁ often grazes zero, so the plasmon can be many eV wide, and another zero could have counted. Its energy hasn't been tested against measurement."], "structure": {"cell": {"a": 5.429, "b": 16.407, "c": 7.714}, "sites": [["Ba", "2a", 0, 0, 0], ["La", "2d", 0, 0, 0.5], ["La", "4i", 0, 0.3353, 0], ["La", "4j", 0, 0.3344, 0.5], ["Ag", "4l", 0, 0.5, 0.2734], ["Ag", "8n", 0, 0.1752, 0.2559]], "relaxed_in": "r²SCAN", "starting_structure": "a guess, made by putting other elements into a known structure and scaling its cell"}, "values": {"unscreened_plasma_energy_of_free_electrons_eV": 4.13, "least_unscreened_plasma_energy_over_polarisations_eV": 3.72, "polarisation_of_plasmon_and_onset": "along a", "lowest_plasmon_eV": 10.26, "interband_onset_eV": null, "reflectance_percent": {"450 nm": 43, "550 nm": 57, "633 nm": 48, "650 nm": 48}, "permittivity_at_633_nm": {"ε1": -1.4, "ε2": 12}, "dip_in_reflectance": {"wavelength_nm": 630, "reflectance_percent": 48}, "interband_ε2": {"0.5 eV": 41, "0.75 eV": 25, "1 eV": 20, "1.25 eV": 15, "1.5 eV": 12, "2 eV": 12, "3 eV": 7.0, "5 eV": 6.6}, "plasmonic_quality_−ε1/ε2_at_633_nm": 0.11, "colour_CIELAB": {"L*": 77, "a*": -7, "b*": 10, "C*": 12}, "sunlight_absorbed_by_an_opaque_piece_percent": 42, "daylight_through_a_10_nm_film_percent": 37, "width_of_hyperbolic_range_eV": 0.0, "absorption_of_a_small_sphere_in_water_um2_per_um3": {"400 to 700 nm": 28, "700 to 1350 nm": 9.1}, "mean_interband_ε2_from_800_to_2500_nm": 21}, "ground_state": {"method": "r²SCAN", "program": "dft", "energy_above_hull_meV_per_atom": 30, "magnetic_order": "none"}, "notes_on_the_results": {"notes": ["The free electrons' plasma energy is 4.13 eV (4.5 along a, 4.2 along b and 3.7 along c). The plasmon is given for light polarised along a, where the crystal conducts best. That polarisation's ε₁ first rises through zero at 3.52 eV, but with an ε₂ of 6.3 that is too damped to count as a plasmon. The lowest zero that is sharp, or has little loss, is the plasmon at 10.26 eV.", "Up to 8 eV, the mean ε₂ of the transitions between bands has a local peak of 7.8 at 4.8 eV. For light polarised along a, the ε₂ of the transitions between bands is already over 1 at 0.3 eV, the lowest energy that is looked at, so no onset is given. A clear window, in which it stays under 1 just above the plasmon, is looked for only where the plasmon lies under 5 eV.", "The absorption of a small sphere of it in water has no strong, clear peak between 0.5 and 5 eV, but rises to 72 μm² per μm³ by 5 eV. The sphere's plasmon needs ε₁ near −3.5 and a small ε₂.", "From 3.43 eV to 3.62 eV, ε₁ is negative for one polarisation and positive for another, and that is the widest of several such stretches. But to count as hyperbolic it has to be larger in size than ε₂ in both, and no such range is 0.05 eV wide. Within that stretch it comes nearest at 3.46 eV, where ε is −0.10 + 6.3i along a, 0.09 + 6.5i along b and −0.05 + 6.3i along c."]}, "run_times": {"this_property": ["r²SCAN single point with independent-particle optics (12 atoms, 200 k-points, 100-point k-mesh for the optics, 250 bands, k·p interpolation between the k-points): 6.1 min on 4 vCPUs (Intel Xeon)."]}}